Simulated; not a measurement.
{"formula": "UI3Cl", "space_group": "C2/m", "property": "magnetic ground state among collinear orders", "method": {"name": "r²SCAN+rVV10", "program": "dft", "known_error": "On compounds of Ce, Yb and the actinides in our tests, it told rightly whether a magnet has a net moment or is an antiferromagnet in 29 of 41, and gave moments to 30 of 43 that have no magnetic order. Its competing phases and elements may have used any of our builds. Put on one zero, their energies agreed within 0.13 meV per atom in nine of ten, but about one magnetic run in fifty ended in another state."}, "notes": ["The moments are spins alone, and a site's is that within a sphere whose radius is about 0.4 of its atom's shortest bond.", "A label such as I1 counts that element's sites, in the structure's order.", "The values with spin–orbit coupling rest on a further run, with no atom moved and the spins started along c. All the others leave it out. A small change in an actinide's spin doesn't show that the coupling matters little.", "A partly filled 5f shell has several states in r²SCAN, and a calculation can end in one that is up to 0.1 eV per atom above the lowest, with another gap and another ranking of the magnetic orders.", "The moments on uranium are the spins alone, without the orbital moment, which opposes the spin and is usually as large or larger. The real moments on uranium, and their order, may be quite different, or they may vanish.", "r²SCAN puts the filled 5f levels of uranium too high and the empty ones too low, so the real gap may be much wider than r²SCAN's, as it was by 1.5 to 2 eV in our tests of three dioxides.", "With spin–orbit coupling a gap in r²SCAN+rVV10 is usually too narrow, so it needn't be nearer the real one than the gap without."], "caution": "Some of these results are doubtful; see the notes after them.", "structure": {"cell": {"a": 11.968, "b": 9.473, "c": 6.91, "beta": 101.8}, "sites": [["U", "4i", 0.1987, 0, 0.4331], ["I", "4i", 0.0751, 0, 0.7779], ["I", "8j", 0.1313, 0.3027, 0.2805], ["Cl", "4i", 0.3358, 0, 0.2067]], "relaxed_in": "r²SCAN+rVV10", "starting_structure": "a calculated one, made by putting other elements into a structure from the Materials Project or the Crystallography Open Database and relaxing it with the learned potential PET-OMat"}, "values": {"magnetic_order": "ferromagnetic", "kind_of_order_is_decided_in_this_method": false, "net_moment_μB_per_formula_unit": 2.0, "magnetisation_T": 0.12, "site_moments_μB": {"U": 1.88, "I1": -0.05, "I2": -0.04, "Cl": -0.05}, "with_spin_orbit": {"sizes_of_spin_moments_μB": {"U": 1.77}, "net_spin_moment_μB_per_formula_unit": 1.92}, "without_it_on_the_same_k_points": {"sizes_of_spin_moments_μB": {"U": 1.88}, "net_spin_moment_μB_per_formula_unit": 2.0}, "list_of_orders": [{"order": "spins opposed in none of the U–U pairs at 4.93 Å, none at 5.03 Å and all at 6.84 Å", "energy_meV_per_magnetic_atom": -54}, {"order": "spins opposed in half of the U–U pairs at 4.93 Å, none at 5.03 Å and none at 6.84 Å", "energy_meV_per_magnetic_atom": -53}, {"order": "spins opposed in half of the U–U pairs at 4.93 Å, none at 5.03 Å and all at 6.84 Å", "energy_meV_per_magnetic_atom": -53}, {"order": "spins opposed in all of the U–U pairs at 4.93 Å, none at 5.03 Å and none at 6.84 Å", "energy_meV_per_magnetic_atom": -52}, {"order": "parallel spins", "energy_meV_per_magnetic_atom": 0}]}, "ground_state": {"method": "r²SCAN+rVV10", "program": "dft", "energy_above_hull_meV_per_atom": 10}, "notes_on_the_results": {"notes": ["By their coarse meshes of k-points, the list's energies can be several meV off.", "The magnetic order is undecided, since the lowest states are too close to rank with confidence. One of them has opposed spins and no net moment, and the values are for another.", "No state is clearly lower than this one, of those found from 18 collinear starts. The list's distances and energies, per U, are from rougher runs with fewer k-points, on the structure relaxed from parallel spins. With the two compared states relaxed and with the full k-points, the best other state lies 0.2 meV per U lower. That is so slight that parallel spins are shown by convention. The list leaves out further states, from −52 up.", "The rougher runs and the final ones disagree by far more than their k-points explain, so they probably reached different fillings of the orbitals. So the differences from parallel spins in the list aren't couplings of the spins, and the order is in doubt."]}}